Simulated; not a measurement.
{"title": "On NiF₂(110), one Ni atom takes 1 Me₂amd in exchange for the surface's halide", "sort": "ligand exchange", "process": "A model of a step in thermal atomic layer etching. Materials and reagents are varied systematically, so this pair needn't be a known or workable etch.", "surface": "NiF₂(110). The reacting atom is one of the top Ni atoms, chosen for its low coordination. It starts with 5 F as neighbours, of which no F is terminal.", "notation": "Each energy is that of its equation's right side less the left, so it's negative where energy is released. What isn't in square brackets is a gas. Me₂amd is N,N'-dimethylacetamidinate.", "series": [{"series": "On fluorides and fluorinated surfaces, a metal atom takes 1 Me₂amd in exchange for the surface's halide", "what_changes": "the surface", "here": "NiF₂(110)"}, {"series": "On the (110) face of a rutile difluoride, a metal atom takes 1 Me₂amd in exchange for the surface's halide", "what_changes": "the compound", "here": "NiF₂"}, {"series": "On NiF₂(110), one Ni atom takes 1 of an anionic ligand in exchange for the surface's halide", "what_changes": "the ligand", "here": "Me₂amd"}, {"series": "On NiF₂(110), one Ni atom takes one Me₂amd after another", "what_changes": "their number", "here": 1}], "method": {"slab": "The slab was cut from the crystal, at r²SCAN+rVV10's lattice, as a stoichiometric and nonpolar one whose ending the learned potential PET-MAD chose. Both its sides were relaxed in r²SCAN+rVV10 before its lowest atoms were held. Its ions start in high spin, in an antiferromagnetic order. The searches for lower electronic states keep that order, and no Hubbard U is used. For this record DFT relaxed all but the 30 held atoms of the slab's 108 (Ni₃₆F₇₂), in a periodic cell of 11.26 by 11.26 Å at 109° (1.20 nm²) that is 30 Å high.", "dft": "Plane-wave PAW DFT in our DFT code, with a cutoff of 570 eV (around which the plane waves fade out), the Γ point alone, Gaussian smearing of 0.02 eV and a dipole correction. Each gas is one molecule in a box, at the same cutoff. Structures were converged on r²SCAN+rVV10's own forces, to 0.03 eV/Å unless a doubt says otherwise, by our optimiser, in which a learned potential only chooses the next point. Each energy is then a single point with a search for lower electronic states, magnetic ones included. The values in HSE06-D3(BJ), rev-vdW-DF2, RPBE and ωB97M-V are such single points on r²SCAN+rVV10's structures, and not those methods' own minima or saddles. RPBE has no dispersion term, so can put a state that dispersion binds, as it does a large adsorbed molecule, far too high.", "search": "Each changed surface was searched with the potential PET-MAD-S 1.6, learned from r²SCAN without spin, with D3(BJ) added, in 288 to 528 relaxations from random starts, short hot dynamics, ligands placed anew and hops of anions. That potential was shown Mg in place of Ni, and Zn for the reacting atom, and in a second search Ni itself there, for low spin. The lowest forms were then annealed and ranked again by a second learned potential, for further starts. Only forms in which every ligand is whole and bonded to the reacting atom, and no other metal atom has moved by over 1.6 Å, were counted. Those counts include a deeper search, from new starts and with more moves of anions, for the surface without its Ni atom and 2 F. The vacancy was also searched without the limit on moves. More starts were then made from these states' forms and their relatives' (with other ligands, or more or fewer, on this slab or a like one), and most were first relaxed and ranked with a second learned potential. Such a start led DFT to the given form of [the surface without its Ni atom and 2 F]. This record's counts and times leave out that ranking, and the starts that weren't kept. Molecules' shapes and spins were searched with the learned potential OrbMol-v2. DFT relaxed the lowest one or few of each, and its own lowest is given. A lower form may exist.", "crystal": "The bulk crystal is NiF₂ in the space group P4_2/mnm, relaxed in r²SCAN+rVV10, with a 5×5×7 mesh of k-points. It starts as an antiferromagnet, and its largest moment in μB ends at 1.8 in HSE06-D3(BJ), 1.6 in RPBE, 1.6 in rev-vdW-DF2, 1.7 in r²SCAN+rVV10 and 1.8 in ωB97M-V."}, "known_errors": ["This sort missed our check against the temperatures at which chlorosilanes and TiCl₄ begin to etch fluoride powders, which tests only an order. Over 17 cases, the energy of an atom's whole removal from one flat face in r²SCAN+rVV10 put 28 of 38 like pairs (74%) in the measured order, where the mark was 75% and chance gives 50%. Those cases rest on seven slabs, and no other ligand or sort of surface was tested.", "A search with twice the effort and another seed led DFT to a form of one of the changed surfaces over 0.1 eV lower in 11 of 46 repeated cases (by up to 1.33 eV). Those repeats were made without any deeper search. On halides, slabs with 1.5 to 2.1 times the atoms changed 12 cases' energies by 0.076 eV on average (2.1% of their mean size), and by at most 0.22. VASP, on the same structures and where it found the same total moments, changed 26 cases' energies by 0.035 eV on average (1.3% of their mean size), and by at most 0.18. A finer k-mesh changed 24 cases' energies by 0.007 eV on average (0.2% of their mean size), and by at most 0.08.", "With two or more ligands on the atom, one search alone can miss a far lower form. ", "Molecules and crystals passed our check of the changes between like cases, against measured or tabulated enthalpies, which include the vibrations that these energies lack. r²SCAN+rVV10's mean errors, with their shares of the enthalpies' mean size, were 0.17 eV (5%) for 19 sublimations of halides, 0.10 eV (9%) for 13 gaseous dimers and adducts, 0.31 eV (33%) for 9 gas reactions that each exchange two to four F for Cl (half of it from InF₃ alone) and 0.33 eV (35%) for 4 reactions that form gaseous acetylacetonates. In the first two groups its values mostly lie above the enthalpies. On r²SCAN+rVV10's structures the four shares were 4, 8, 50 and 52% in HSE06-D3(BJ); 11, 10, 39 and 46% in rev-vdW-DF2; 43, 42, 41 and 53% in RPBE; 4, 5, 35 and 24% in ωB97M-V.", "Energies are electronic ones, extrapolated to no smearing, with no zero-point, thermal or entropy terms and no spin–orbit coupling. They hold for this slab and coverage, and the slab's size wasn't varied for this case.", "These are differences between minima. No barrier was calculated, nor any decomposition of the ligands, and each gas is the one written molecule, though some would condense or form larger ones."], "values": [{"quantity": "energy to take up the last ligand from its acid", "definition": "[the starting surface] + H(Me₂amd) → [the surface with 1 Me₂amd on its Ni atom and 1 F fewer] + HF", "eV": {"r²SCAN+rVV10": -0.93, "HSE06-D3(BJ)": -0.74, "rev-vdW-DF2": -1.08, "RPBE": 0.09, "ωB97M-V": -0.83}, "agreement": "The 4 methods with dispersion agree on the sign, and span 0.34 eV, or 37% of r²SCAN+rVV10's value. RPBE, without dispersion, has the opposite sign to r²SCAN+rVV10."}, {"quantity": "energy for the atom to leave with its ligands", "definition": "[the surface with 1 Me₂amd on its Ni atom and 1 F fewer] → [the surface without its Ni atom and 2 F] + NiF(Me₂amd)", "eV": {"r²SCAN+rVV10": 5.98, "HSE06-D3(BJ)": 5.37, "rev-vdW-DF2": 4.63, "RPBE": 2.27, "ωB97M-V": 5.96}, "agreement": "The 4 methods with dispersion agree on the sign, and span 1.35 eV, or 23% of r²SCAN+rVV10's value. RPBE, without dispersion, has the same sign as r²SCAN+rVV10."}, {"quantity": "energy for the atom to leave as its plain halide", "definition": "[the starting surface] → [the surface without its Ni atom and 2 F] + NiF₂", "eV": {"r²SCAN+rVV10": 5.49, "HSE06-D3(BJ)": 5.05, "rev-vdW-DF2": 3.97, "RPBE": 2.62, "ωB97M-V": 5.47}, "agreement": "The 4 methods with dispersion agree on the sign, and span 1.52 eV, or 28% of r²SCAN+rVV10's value. RPBE, without dispersion, has the same sign as r²SCAN+rVV10."}, {"quantity": "energy of the whole removal from this site", "definition": "[the starting surface] + H(Me₂amd) → [the surface without its Ni atom and 2 F] + NiF(Me₂amd) + HF", "eV": {"r²SCAN+rVV10": 5.05, "HSE06-D3(BJ)": 4.63, "rev-vdW-DF2": 3.55, "RPBE": 2.36, "ωB97M-V": 5.13}, "agreement": "The 4 methods with dispersion agree on the sign, and span 1.58 eV, or 31% of r²SCAN+rVV10's value. RPBE, without dispersion, has the same sign as r²SCAN+rVV10."}, {"quantity": "energy of the vacancy's healing", "definition": "[the surface without its Ni atom and 2 F] → [the surface without its Ni atom and 2 F, with its other metal atoms free to change sites]", "eV": {"HSE06-D3(BJ)": -0.96, "rev-vdW-DF2": -0.67, "RPBE": -0.61, "ωB97M-V": -1.03}}, {"quantity": "energy of the whole removal from the bulk crystal", "definition": "[one Ni atom's share of the bulk crystal] + H(Me₂amd) → NiF(Me₂amd) + HF", "eV": {"r²SCAN+rVV10": 3.09, "HSE06-D3(BJ)": 2.82, "rev-vdW-DF2": 2.03, "RPBE": 1.27, "ωB97M-V": 3.14}, "agreement": "The 4 methods with dispersion agree on the sign, and span 1.11 eV, or 36% of r²SCAN+rVV10's value. RPBE, without dispersion, has the same sign as r²SCAN+rVV10."}], "notes": ["In rev-vdW-DF2 a slab has next to no gap where r²SCAN+rVV10 gives it one, so those values are less sure.", "The energies of leaving and removal are to the vacancy at the atom's own site. Adding the energy of healing gives them once its neighbours have moved.", "HSE06-D3(BJ)'s values are less sure, since the program warned of the surface without its Ni atom and 2 F (dispersion reference change)."], "states": {"about": "All of these are r²SCAN+rVV10's, unless a key names another method. An atom's number is its place in the cell, and a bonded neighbour is any atom within about 1.3 times the sum of the covalent radii. Atoms' moments are Hirshfeld's. A slab's gap and edges are those of the whole thin slab at its k-points, surface states and underside included, so they aren't the material's own. Where a molecule has no bound empty level, its LUMO is a state of its box. The dipole is the whole cell's, and is positive where its positive end is on top. Numbers differ from state to state. Positions are those of the reacting atom, its ligands and their bonded neighbours, or of the atoms around a vacancy, with the vacuum along +z.", "each": [{"state": "the starting surface", "formula": "Ni₃₆F₇₂", "bonded_neighbours_Å": {"Ni36": "F79 1.94, F92 1.97, F89 1.97, F96 1.97, F82 1.97"}, "bonds_that_tie_it_to_the_surface_Å": {"Ni36": [1.94, 1.97, 1.97, 1.97, 1.97]}, "bader_charges_e": {"Ni36": 1.47}, "moments_muB": {"cell": 0.0, "Ni36": 1.75, "sizes on the other Ni": "1.72 to 1.75"}, "gap_eV": {"r²SCAN+rVV10": 1.68, "HSE06-D3(BJ)": 4.32}, "band_edges_from_the_vacuum_eV": {"r²SCAN+rVV10": {"highest_filled": -7.09, "lowest_empty": -5.41}, "HSE06-D3(BJ)": {"highest_filled": -8.61, "lowest_empty": -4.3}}, "dipole_e_Å": 0.01, "positions_Å": "Ni36 -0.57 4.46 13.76; F79 -0.59 4.43 11.82; F82 -2.53 4.34 13.92; F89 1.39 4.58 13.86; F92 -1.09 6.36 13.86; F96 -0.04 2.57 13.92"}, {"state": "the surface with 1 Me₂amd on its Ni atom and 1 F fewer", "formula": "Ni₃₆C₄H₉N₂F₇₁", "other_starts_relaxed_by_dft_lie_higher_by_eV": [0.0, 0.0, 0.01, 0.81, 1.1], "bonded_neighbours_Å": {"Ni36": "N108 1.96, F79 2.01, F89 2.02, F92 2.03, F96 2.05, F82 2.06"}, "bonds_that_tie_it_to_the_surface_Å": {"Ni36": [2.01, 2.02, 2.03, 2.05, 2.06]}, "ligands'_bonds_to_metal_atoms_Å": ["Me₂amd: N108–Ni36 1.96, N112–Ni25 2.11, N112–Ni27 2.10"], "rise_from_its_starting_place_Å": 0.06, "bader_charges_e": {"Ni36": 1.41, "N108": -1.27, "N112": -1.17, "sum over the ligands": -0.42}, "moments_muB": {"cell": 0.0, "Ni36": 1.7, "sizes on the other Ni": "1.69 to 1.75"}, "gap_eV": {"r²SCAN+rVV10": 1.2, "HSE06-D3(BJ)": 3.08}, "band_edges_from_the_vacuum_eV": {"r²SCAN+rVV10": {"highest_filled": -5.49, "lowest_empty": -4.28}, "HSE06-D3(BJ)": {"highest_filled": -6.26, "lowest_empty": -3.17}}, "dipole_e_Å": 0.88, "positions_Å": "Ni25 2.55 6.26 13.94; Ni27 0.11 8.03 13.91; Ni36 -0.45 4.62 13.82; F79 -0.62 4.38 11.84; F82 -2.49 4.42 13.95; F89 1.55 4.61 13.55; F92 -1.11 6.52 13.54; F96 0.02 2.62 13.95; N108 -0.18 5.09 15.70; C109 -0.93 4.20 16.60; C110 0.41 6.15 16.17; C111 0.23 6.51 17.63; N112 1.19 6.99 15.38; C113 1.91 7.99 16.20; H114 -1.19 3.29 16.06; H115 -0.34 3.93 17.48; H116 -1.87 4.66 16.93; H117 0.09 7.58 17.74; H118 -0.64 6.01 18.05; H119 1.10 6.22 18.21; H120 2.45 7.53 17.03; H121 2.66 8.47 15.58; H122 1.25 8.77 16.58"}, {"state": "H(Me₂amd)", "formula": "C₄H₁₀N₂", "other_starts_relaxed_by_dft_lie_higher_by_eV": [0.05], "bonded_neighbours_Å": {"H1": "N2 1.00"}, "bader_charges_e": {"H1": 0.39, "N6": -1.24}}, {"state": "HF", "formula": "HF", "bonded_neighbours_Å": {"H1": "F2 0.92"}, "bader_charges_e": {"H1": 0.72, "F2": -0.72}}, {"state": "the surface without its Ni atom and 2 F", "formula": "Ni₃₅F₇₀", "other_starts_relaxed_by_dft_lie_higher_by_eV": [0.14, 0.14, 0.57], "bonded_neighbours_Å": {"F78": "Ni16 1.91, Ni18 1.91", "F91": "Ni27 1.89, Ni30 1.90", "F88": "Ni25 1.89, Ni35 1.90", "F81": "Ni21 1.89, Ni30 1.90", "F95": "Ni19 1.89, Ni35 1.90", "Ni27": "F91 1.89, F98 1.91, F92 1.96, F89 2.01, F90 2.06", "Ni25": "F88 1.89, F97 1.91, F86 1.96, F89 2.01, F87 2.06", "Ni21": "F81 1.89, F96 1.91, F83 1.96, F80 2.01, F82 2.06"}, "moments_muB": {"cell": -2.0, "sizes on the other Ni": "1.72 to 1.76"}, "gap_eV": {"r²SCAN+rVV10": 1.38, "HSE06-D3(BJ)": 4.0}, "dipole_e_Å": 0.45, "positions_Å": "Ni21 -3.81 2.78 13.78; Ni25 2.66 6.13 13.78; Ni27 -0.04 8.06 13.78; F78 -0.59 4.43 11.79; F81 -2.70 4.29 13.97; F88 1.55 4.61 13.94; F91 -1.11 6.51 13.94; F95 -0.04 2.39 13.97"}, {"state": "NiF(Me₂amd)", "formula": "NiC₄H₉N₂F", "other_starts_relaxed_by_dft_lie_higher_by_eV": [0.42], "bonded_neighbours_Å": {"Ni1": "F2 1.75, N7 1.86, N3 2.04"}, "bader_charges_e": {"Ni1": 1.12, "F2": -0.71, "N3": -1.29, "N7": -1.24}, "moments_muB": {"molecule": 2.0, "Ni1": 1.58, "N3": 0.14, "F2": 0.11, "N7": 0.11}, "homo_lumo_gap_eV": {"r²SCAN+rVV10": 1.74, "HSE06-D3(BJ)": 3.36}, "positions_Å": "Ni1 8.46 10.46 7.27; F2 7.17 11.56 6.81; N3 8.03 8.51 7.67; C4 7.02 7.49 7.76; C5 9.30 8.33 7.90; C6 9.96 7.06 8.30; N7 9.98 9.49 7.73; C8 11.40 9.58 7.92; H9 6.06 7.93 7.52; H10 6.95 7.06 8.77; H11 7.20 6.67 7.06; H12 10.50 7.19 9.24; H13 10.70 6.76 7.55; H14 9.24 6.25 8.42; H15 11.70 9.36 8.95; H16 11.96 8.91 7.26; H17 11.73 10.60 7.70"}, {"state": "NiF₂", "formula": "NiF₂", "bonded_neighbours_Å": {"Ni1": "F3 1.70, F2 1.70"}, "bader_charges_e": {"Ni1": 1.26, "F3": -0.63}, "moments_muB": {"molecule": 2.0, "Ni1": 1.64, "F2": 0.18, "F3": 0.18}}, {"state": "the surface without its Ni atom and 2 F, with its other metal atoms free to change sites", "formula": "Ni₃₅F₇₀", "other_starts_relaxed_by_dft_lie_higher_by_eV": [0.0], "bonded_neighbours_Å": {"Ni27": "F91 1.92, F78 1.94, F81 1.98, F99 1.99, F97 2.00", "F78": "Ni27 1.94, Ni16 2.00, Ni18 2.00", "F91": "Ni27 1.92, Ni30 1.92", "F81": "Ni30 1.97, Ni27 1.98, Ni21 2.00", "Ni35": "F74 1.94, F85 1.96, F99 1.96, F93 1.99, F97 1.99", "Ni19": "F95 1.92, F98 1.96, F80 2.02, F94 2.04, F64 2.05, F99 2.05", "Ni25": "F89 1.89, F88 1.92, F86 1.97, F87 2.02, F97 2.03", "F88": "Ni25 1.92, Ni23 1.96"}, "moments_muB": {"cell": -2.0, "sizes on the other Ni": "1.72 to 1.77"}, "gap_eV": {"r²SCAN+rVV10": 1.51, "HSE06-D3(BJ)": 4.19}, "dipole_e_Å": 0.5}]}, "run_times": ["r²SCAN+rVV10 relaxation in our DFT code, with the learned potential PET-MAD choosing the steps, 13 runs (105 to 122 atoms): 235 to 772 s each on 16 vCPUs (AMD EPYC, AMD EPYC 9755, Intel Xeon).", "r²SCAN+rVV10 single point in our DFT code, with a search for lower electronic states, 13 runs (105 to 122 atoms): 169 to 389 s each on 16 vCPUs (AMD EPYC, AMD EPYC 9755, Intel Xeon, Intel Xeon 6975P-C).", "search for low forms with the learned potential PET-MAD and D3(BJ), 7 runs (105 to 122 atoms): 1,515 to 3,221 s each on 16 vCPUs (AMD EPYC, Intel Xeon).", "rev-vdW-DF2 single point in our DFT code, with a search for lower electronic states, 4 runs (105 to 122 atoms): 76 to 186 s each on 16 vCPUs (AMD EPYC, AMD EPYC 9755, Intel Xeon).", "RPBE single point in our DFT code, with a search for lower electronic states, 4 runs (105 to 122 atoms): 66 to 252 s each on 16 vCPUs (AMD EPYC 9755, AMD EPYC 9R45, Intel Xeon).", "HSE06-D3(BJ) single point in our DFT code, with a search for lower electronic states, 2 runs (105 to 108 atoms): 355 to 1,352 s each on 16 vCPUs (AMD EPYC, Intel Xeon).", "ωB97M-V single point in our DFT code, with a search for lower electronic states, 2 runs (105 to 108 atoms): 1,122 to 6,798 s each on 16 vCPUs (AMD EPYC, Intel Xeon).", "anneals by molecular dynamics, and relaxations with a learned potential, and not DFT, 3 runs (105 to 122 atoms): 107 to 130 s each on one shared H100.", "HSE06-D3(BJ) single point in our DFT code, with a search for lower electronic states, 2 runs (105 to 122 atoms): 24 to 27 s each on one H100.", "ωB97M-V single point in our DFT code, with a search for lower electronic states, 2 runs (105 to 122 atoms): 47 to 63 s each on one H100.", "search for a molecule's low forms with the learned potential OrbMol-v2, 4 runs (2 to 17 atoms): 16 to 112 s each on 8 vCPUs (AMD EPYC).", "r²SCAN+rVV10 relaxation of a molecule in our DFT code, with the learned potential OrbMol-v2 choosing the steps, 6 runs (2 to 17 atoms): 12 to 351 s each on 16 vCPUs (AMD EPYC, Intel Xeon).", "r²SCAN+rVV10 single point of a molecule in our DFT code, with a search for lower electronic states, 5 runs (2 to 17 atoms): 32 to 685 s each on 8 vCPUs (AMD EPYC, Intel Xeon).", "rev-vdW-DF2 single point of a molecule in our DFT code, with a search for lower electronic states, 3 runs (2 to 16 atoms): 18 to 47 s each on 8 vCPUs (AMD EPYC).", "RPBE single point of a molecule in our DFT code, with a search for lower electronic states, 3 runs (2 to 16 atoms): 9 to 29 s each on 8 vCPUs (AMD EPYC).", "HSE06-D3(BJ) single point of a molecule in our DFT code, with a search for lower electronic states (16 atoms): 27 s on 16 vCPUs (AMD EPYC).", "ωB97M-V single point of a molecule in our DFT code, with a search for lower electronic states (16 atoms): 129 s on 16 vCPUs (AMD EPYC).", "HSE06-D3(BJ) single point of a molecule in our DFT code, with a search for lower electronic states (2 atoms): 19 s on 8 vCPUs (AMD EPYC).", "ωB97M-V single point of a molecule in our DFT code, with a search for lower electronic states (2 atoms): 66 s on 8 vCPUs (AMD EPYC).", "r²SCAN+rVV10 single point of a molecule in our DFT code, with a search for lower electronic states (17 atoms): 190 s on 16 vCPUs (Intel Xeon).", "rev-vdW-DF2 single point of a molecule in our DFT code, with a search for lower electronic states (17 atoms): 48 s on 16 vCPUs (AMD EPYC).", "RPBE single point of a molecule in our DFT code, with a search for lower electronic states (17 atoms): 61 s on 16 vCPUs (Intel Xeon).", "HSE06-D3(BJ) single point of a molecule in our DFT code, with a search for lower electronic states (17 atoms): 16 s on one H100.", "ωB97M-V single point of a molecule in our DFT code, with a search for lower electronic states (17 atoms): 39 s on one H100.", "HSE06-D3(BJ) single point of a molecule in our DFT code, with a search for lower electronic states (3 atoms): 16 s on one H200.", "ωB97M-V single point of a molecule in our DFT code, with a search for lower electronic states (3 atoms): 18 s on one H200.", "r²SCAN+rVV10 single point of the bulk crystal in our DFT code, with a search for lower electronic states (6 atoms): 13 s on 16 vCPUs (Intel Xeon).", "rev-vdW-DF2 single point of the bulk crystal in our DFT code, with a search for lower electronic states (6 atoms): 5 s on 16 vCPUs (AMD EPYC).", "RPBE single point of the bulk crystal in our DFT code, with a search for lower electronic states (6 atoms): 11 s on 16 vCPUs (AMD EPYC).", "HSE06-D3(BJ) single point of the bulk crystal in our DFT code, with a search for lower electronic states (6 atoms): 12 s on one H100.", "ωB97M-V single point of the bulk crystal in our DFT code, with a search for lower electronic states (6 atoms): 13 s on one H100."]}